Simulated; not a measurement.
{"formula": "BaGeO3", "space_group": "C2/c", "property": "point defect", "of": {"defect": "interstitial O"}, "method": {"name": "r²SCAN supercell at one k-point, searched from several starting structures in PBEsol, relaxed in VASP, given its energies by single points in our DFT code, corrected for its size, and set against HSE06's band edges", "program": "VASP 6.6.1 for the supercells' structures, with our DFT code for their energies, our DFT code for the band edges and the permittivity, and pydefect 0.10.1 for the correction", "known_error": "This sort of defect wasn't checked systematically, but donors' levels deeper than 0.1 eV were 0.4 eV from measured ones on average, and anion vacancies' 0.6 eV; formation energies were 0.5 eV off for Schottky and Frenkel pairs, nearly all in halides, and a like calculation of neutral oxygen vacancies was 0.8 eV off. All those tests but the oxygen vacancies' had VASP's energies for the supercells, and not our DFT code's. The cells weren't relaxed again in our DFT code, which would usually change the energies only slightly. A capture's relaxation and emission peak are more sensitive to that."}, "notes": ["Charges from +2 to −2 were calculated, in a supercell of 90 atoms whose images lie 11.7 Å apart. There, at one mean-value k-point, away from Γ, VASP relaxed 16 defect structures with PBEsol, and then, with r²SCAN, the best at each charge that the defect held. A relaxation stops, often at its first step in the second functional, once it is predicted to gain under 4 meV more in the first or 8 meV in the second, and that gain is counted. One that runs out of steps may have up to 50 meV left. The size correction (after Kumagai and Oba) uses a static permittivity of 7.2 to 8.8 by axis.", "The remaining notes are on the crystal's structure and ground state.", "The gap in r²SCAN is typically 20 to 30% too narrow, by our tests."], "caution": "Some of these results are doubtful; see the notes after them.", "structure": {"cell": {"a": 13.221, "b": 7.651, "c": 11.681, "beta": 111.69}, "sites": [["Ba", "4c", 0.25, 0.25, 0], ["Ba", "8f", 0.0869, 0.2404, 0.4993], ["Ge", "4e", 0, 0.8319, 0.25], ["Ge", "8f", 0.1243, 0.4577, 0.2468], ["O", "4e", 0, 0.3635, 0.25], ["O", "8f", 0.0479, 0.069, 0.8919], ["O", "8f", 0.1093, 0.3078, 0.7484], ["O", "8f", 0.1253, 0.409, 0.1037], ["O", "8f", 0.2212, 0.4085, 0.3885]], "relaxed_in": "r²SCAN", "starting_structure": "a calculated one from the Alexandria database"}, "values": {"host_band_gap_eV": 5.42, "stable_charges": [1, 0, -2], "transition_levels": [{"charges": "+1/0", "above_valence_band_eV": 1.33, "below_conduction_band_eV": 4.08}, {"charges": "0/-2", "above_valence_band_eV": 2.8, "below_conduction_band_eV": 2.62}], "formation_energy_with_fermi_level_at_valence_band_top_eV": {"+1": 0.92, "0": 2.25, "-1": 5.85, "-2": 7.85}, "formation_energy_with_fermi_level_in_mid_gap_eV": 2.25, "growth_for_these_energies": {"favours_the_defect": "most", "chemical_potentials_from_elements_at_0_K_eV": {"O": -1.1}, "in_equilibrium_with": ["O₂ gas at 1000 K and 1 bar"]}, "opposite_growth": {"chemical_potentials_from_elements_at_0_K_eV": {"O": -3.0}, "in_equilibrium_with": ["elemental Ge", "solid Ba₂GeO₄ from the Materials Project"], "adds_to_formation_energy_eV": 1.9}, "unpaired_electrons": {"+1": 1, "0": 0, "-2": 0}, "capture_of_a_carrier": {"charge_before": 1, "captures": "electron", "zero_phonon_line_eV": 4.08, "relaxation_energy_eV": 1.29, "mean_phonon_energy_meV": 77, "huang_rhys_factor": null, "classical_barrier_to_nonradiative_capture_eV": null, "emission_peak_if_radiative_eV": 2.79, "emission_width_at_300_K_eV": 0.78}}, "ground_state": {"method": "r²SCAN", "program": "our DFT code", "energy_above_hull_meV_per_atom": 0, "magnetic_order": "none"}, "notes_on_the_results": {"notes": ["Aligned by the mean electrostatic potential, HSE06's valence-band top lies 0.79 eV below r²SCAN's, and its conduction-band bottom 0.38 eV above r²SCAN's, whose gap is 4.25 eV with the supercell's settings. Unless it is said below, a deep level stays put while those edges move, so its depth changes by that edge's shift.", "The formation energies and levels are from single points in our DFT code with r²SCAN, at the same k-point, on the structures that VASP relaxed: the perfect cell's and the defect's at charges of +2, +1, 0, −1 and −2. The elements' energies are our DFT code's too, as the chemical potentials are. The structures, the spins, the orbitals that decide which states count and the relaxation that follows a capture are VASP's. So are r²SCAN's own gap and band edges above, and the energy by which the perfect crystal traps a carrier, which therefore compares only roughly with the energies here.", "The level (0/−2) takes more than one electron at once (negative U), and there the charge −1 lies 0.80 eV higher.", "At a charge of −2, it has 2 Ge at 1.83 to 1.86 Å, and 2 Ge atoms have moved 0.9 to 1.0 Å towards it. At a charge of 0, it has 1 O at 1.50 Å and 1 Ge at 1.78 Å. At a charge of +1, with one unpaired electron and 89% of the atoms' spin on two O, it has 1 O at 1.38 Å.", "At a charge of +2 it or the atoms near it can rearrange, but the best such structure that was found misses being stable by 0.14 eV where it comes nearest: it has 1 O at 1.42 Å.", "From its element at 0 K, whatever else that would form, it costs 1.10 eV less.", "At a charge of +1 the defect can capture an electron from the conduction-band bottom, which frees 4.08 eV. The atoms then move, by 3.6 amu^½ Å in mass-weighted distance, and give 1.29 eV to phonons, so the emission peaks at 2.79 eV. Of that relaxation, 0.36 eV is the correction for the cell's size, mostly for the ions' polarisation beyond it. The motion and its forces are only those within the cell. By the forces that set off that motion, the phonons' mean energy is 77 meV. That makes the band 0.74 eV wide at half its height in the cold, and 0.78 eV at 300 K. The classical barrier to capture and the Huang–Rhys factor are too sensitive to the small forces that were left on the initial structure to be given. Any error in HSE06's gap passes into these energies. Stiff modes rule the phonons' mean energy, so a Huang–Rhys factor made from it would be a lower bound. The electron is taken from its band's edge, though by this method it first traps itself in this crystal, by 0.33 eV, which would lower the zero-phonon line by as much. In our tests in GaN, this method's emission peaks were 0.15 to 0.9 eV too low.", "These numbers aren't settled, and are only for information. With the Fermi level at the valence-band top, the formation energy came out at 1.05 eV at a charge of +2.", "O₂ is taken as no richer than at 1000 K and 1 bar, and all else is at 0 K. With the Fermi level less than 1.49 eV below the conduction-band bottom its energy is below zero, so it would form until it had pushed the Fermi level back.", "Each charge's spin was chosen at a k-point that splits degenerate levels, and in PBEsol unless another came close there, so a higher one may be the true one. Only its likeliest places were calculated, so a lower one may have been missed. Only the nearest neighbours are listed, so longer bonds may be left out. HSE06 often makes so wide a gap too narrow, by a few tenths of an eV or, in the widest, by over 2 eV, so levels may lie further from one edge or both than is given, and one just inside the true gap may be missed. The edges' error also passes into the formation energies of charged states, and of those with a shallow or localised carrier."]}, "run_times": {"this_property": ["Our DFT code, r²SCAN single point (30 atoms, 18 k-points): 13 s on 4 vCPUs (AMD EPYC).", "Our DFT code, HSE06 single point with band energies (30 atoms, 15 k-points, bands at 1 k-point): 3.1 min on 16 vCPUs (AMD EPYC).", "Our DFT code, r²SCAN single point with band energies (30 atoms, 42 k-points, bands at 4 k-points): 9 s on 16 vCPUs (AMD EPYC).", "Our DFT code, r²SCAN DFPT Γ-point phonons, permittivity and Born charges with their ground state (30 atoms, 18 k-points, further k-points of its own for the field's response): 1.8 min on 16 vCPUs (AMD EPYC).", "pydefect, finite-size charge corrections, 16 runs: 2 to 3 s each on 4 vCPUs (AMD EPYC), summing to 42 s.", "Our DFT code, r²SCAN single point, 6 runs (1 k-point): from 82 s (90 atoms) to 3.6 min (91 atoms, spin-polarised, charged cell) on 4 vCPUs (Intel Xeon), summing to 15 min.", "Its runs, timed or not, include those on the perfect crystal, and any on an element, but not those behind its hull of competing phases."]}}